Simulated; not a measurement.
{"formula": "EuAuIn2", "space_group": "Cmcm", "property": "surface energy and work function", "of": {"face": "(0 2 1)", "termination": "Eu, with In at 0.83 Å beneath it as cut"}, "method": {"name": "r²SCAN on a slab", "program": "dft", "known_error": "In our r²SCAN tests on four faces of Fe and Ni, work functions were 0.25 to 1.0 eV too low, and Fe's mean surface energy matched measurement; other magnets' are untested."}, "notes": ["The slab was started in the crystal's magnetic order, and no other was tried at the face.", "The surface stress is rough: in our test on one face of a metal, it went from 0.8 to 1.9 N/m with the mesh and the thickness.", "The moments are sizes, for each element's outermost atoms, however deep those lie. Each is within a sphere whose radius is about 0.4 of its atom's shortest bond, so a change in that bond at the face changes the value by that alone.", "The cut breaks 18.2 Eu–In (3.33 to 3.53 Å), 9.1 Eu–Au (3.33 Å), 4.6 Au–In (2.85 Å) and 2.3 In–In (3.10 Å) bonds per nm², for the two new faces together.", "The slab is bare and stoichiometric. A learned potential (PET-OMat) chose its cut and starting positions, from which r²SCAN relaxed it. A reconstruction may have been missed, and no other thickness was tried.", "The values leave out spin–orbit coupling.", "The remaining notes are on the crystal's structure and ground state.", "r²SCAN puts Eu's filled 4f levels too high, which narrows the gap of a compound of divalent Eu or closes it, and its volume can be 5% too small.", "r²SCAN can choose the wrong magnetic order in a metal."], "caution": "The crystal's structure or ground state is in some doubt; see the notes after the results.", "structure": {"cell": {"a": 4.683, "b": 11.093, "c": 7.542}, "sites": [["Eu", "4c", 0, 0.077, 0.25], ["Au", "4c", 0, 0.7903, 0.25], ["In", "8f", 0, 0.3647, 0.0516]], "relaxed_in": "r²SCAN", "starting_structure": "a measured one from the Crystallography Open Database", "slab": {"atoms": 24, "thickness_A": 13.4, "surface_cell": {"a": 4.68, "b": 9.65, "gamma": 76.0}}}, "values": {"surface_energy_J_per_m2": 0.78, "work_function_eV": 3.35, "tensile_surface_stress_averaged_over_directions_N_per_m": 1.3, "outer_atoms_move_out_from_slab_middle_A": {"Eu": -0.09}, "moment_within_spheres_of_topmost_atoms_μB": {"Eu": 6.92}, "their_moment_within_spheres_in_the_crystal_μB": {"Eu": 6.85}}, "ground_state": {"method": "r²SCAN", "program": "dft", "energy_above_hull_meV_per_atom": 0, "magnetic_order": "ferromagnetic", "kind_of_order_is_decided_in_this_method": false}, "notes_on_the_results": {"notes": ["The remaining notes are on the crystal's structure and ground state.", "The magnetic order is undecided, since the lowest states are too close to rank with confidence.", "Spin–orbit coupling takes the ground state's density of states at the Fermi level from 0.47 to 0.79 per eV per atom. So large a change may come from a sharp peak, and is then unreliable."]}, "run_times": {"this_property": ["The learned potential PET-OMat, first guess at the structure, which DFT may not use (8 atoms): 12 s on 4 vCPUs (AMD EPYC).", "The learned potential PET-OMat, screening and relaxations of candidate slabs, 3 runs (at most 96 atoms): from 33 s (1 face) to 2.3 min (13 faces) on 16 vCPUs (AMD EPYC), summing to 3.5 min.", "r²SCAN relaxation in a fixed cell, 5 runs (spin-polarised, cell with vacuum): from 42 s (16 atoms, 40 k-points, 4 steps) to 4.7 min (32 atoms, 30 k-points, 6 steps) on 16 vCPUs (AMD EPYC), summing to 10 min.", "r²SCAN single point, 7 runs (spin-polarised): from 40 s (8 atoms, 1,296 k-points) to 6.8 min (32 atoms, 63 k-points, cell with vacuum) on 16 vCPUs (AMD EPYC), summing to 15 min.", "r²SCAN single point (8 atoms, 1,152 k-points, spin-polarised): 4 s on one H100 GPU.", "r²SCAN single point (8 atoms, 1,080 k-points, spin-polarised): 5.3 min on 4 vCPUs (Intel Xeon Platinum 8488C).", "Together these used 8.1 vCPU-hours and 4 s of an H100.", "These runs were for 5 cuts of its faces together."]}}